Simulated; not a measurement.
{"formula": "Sc2CuGa3", "space_group": "Fmmm", "property": "electric field gradients and quadrupole couplings", "method": {"name": "r²SCAN", "program": "dft", "known_error": "In our tests on 74 crystals, 83 quadrupole couplings of various elements lay typically 10% from the measured ones, and within 25% four times in five, though small ones can be far off."}, "notes": ["The gradients are for atoms at rest. Vzz is the tensor's principal value of largest size. A coupling is the size of eQVzz/h, for the isotope's tabulated quadrupole moment Q (Stone, IAEA, INDC(NDS)-0833, 2021). A site's number counts its element's sites in the structure's order."], "caution": "Some of these results are doubtful; see the notes after them.", "values": {"sites": {"Sc1": {"Vzz_1e21_V_per_m2": -1.88, "asymmetry": 0.34, "isotope": "45Sc", "quadrupole_coupling_size_MHz": 9.98, "highest_NQR_line_MHz": 2.11}, "Sc2": {"Vzz_1e21_V_per_m2": -1.95, "asymmetry": 0.28, "isotope": "45Sc", "quadrupole_coupling_size_MHz": 10.4, "highest_NQR_line_MHz": 2.2}, "Cu": {"Vzz_1e21_V_per_m2": 3.2, "asymmetry": 0.13, "Vzz_axis": "along a", "isotope": "63Cu", "quadrupole_coupling_size_MHz": 17.0, "highest_NQR_line_MHz": 8.54}, "Ga1": {"Vzz_1e21_V_per_m2": 6.46, "asymmetry": 0.57, "isotope": "69Ga", "quadrupole_coupling_size_MHz": 26.7, "highest_NQR_line_MHz": 14.1}, "Ga2": {"Vzz_1e21_V_per_m2": 6.87, "asymmetry": 0.54, "isotope": "69Ga", "quadrupole_coupling_size_MHz": 28.4, "highest_NQR_line_MHz": 14.9}}}, "structure": {"cell": {"a": 6.571, "b": 8.463, "c": 14.695}, "sites": [["Sc", "8f", 0.25, 0.25, 0.25], ["Sc", "8g", 0.2471, 0, 0], ["Cu", "8i", 0, 0, 0.1678], ["Ga", "8i", 0, 0, 0.3308], ["Ga", "16m", 0, 0.2451, 0.085]], "relaxed_in": "r²SCAN", "starting_structure": "a calculated one from the Alexandria database"}, "ground_state": {"method": "r²SCAN", "program": "dft", "energy_above_hull_meV_per_atom": 27, "magnetic_order": "none", "kind_of_order_is_decided_in_this_method": false}, "notes_on_the_results": {"notes": ["By Löwdin's projections, Cu's d orbitals hold 9.69 electrons, and dxy + dx²−y² − (dxz + dyz)/2 − dz² is −0.06, with z along the axis of Vzz. These counts move charge from anions to cations, so they compare only between sites with like neighbours, and to about 0.03 electron. A positive imbalance makes Vzz more positive, but uneven p orbitals, which aren't counted, often outweigh it.", "At Sc1, Sc2, Ga1 and Ga2, a coarser mesh of k-points may change the gradient by up to a quarter, or by 0.04 × 10²¹ V/m² where it is small.", "The remaining notes are on the crystal's structure and ground state.", "The crystal lies 27 meV per atom above another structure of this formula, one built by analogy with a form of Lu₂CuGa₃, in space group P3m1.", "The magnetic order is undecided, since the lowest states are too close to rank with confidence."]}, "run_times": {"this_property": ["r²SCAN single point with electric field gradients, 2 runs (12 atoms): 10 s (504 k-points) and 22 s (1,024 k-points) on 16 vCPUs (AMD EPYC).", "r²SCAN single point (12 atoms, 504 k-points): 16 s on 16 vCPUs (AMD EPYC).", "Together these used 13 vCPU-minutes."]}}